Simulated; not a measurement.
{"formula": "Ca8AsP3I4", "space_group": "R-3m", "property": "point defect", "of": {"defect": "Li on Ca's site", "site": ["Ca", "18h", 0.1648, 0.8352, 0.6026]}, "method": {"name": "HSE06 supercell at one k-point, with the atoms held where r²SCAN+rVV10 left them after a search in PBEsol, and corrected for its size", "program": "VASP 6.6.1, with our DFT code for the band gap and the permittivities, and pydefect 0.10.1 for the correction", "known_error": "Only two deep acceptors' levels were checked, which were 0.06 and 0.13 eV deeper than measured; it binds localised holes less deeply than our study in r²SCAN, by up to 2 eV in the widest gaps."}, "notes": ["Only the nearest neighbours are listed, so longer bonds may be left out.", "The remaining notes are on the crystal's structure and ground state.", "The gap in r²SCAN+rVV10 is typically 20 to 30% too narrow, by our tests."], "caution": "Some of these results are doubtful; see the notes after them.", "structure": {"cell": {"a": 8.6, "c": 22.118}, "sites": [["Ca", "6c", 0, 0, 0.2697], ["Ca", "18h", 0.1648, 0.8352, 0.6026], ["As", "3a", 0, 0, 0], ["P", "9e", 0.5, 0, 0], ["I", "3b", 0, 0, 0.5], ["I", "9d", 0.5, 0, 0.5]], "relaxed_in": "r²SCAN+rVV10", "starting_structure": "a calculated one from the Alexandria database"}, "values": {"host_band_gap_eV": 2.27, "stable_charges": [0, -1], "further_charges_may_be_stable": true, "transition_levels": [{"charges": "0/-1", "above_valence_band_eV": 0.36, "below_conduction_band_eV": 1.91}]}, "ground_state": {"method": "r²SCAN+rVV10", "program": "our DFT code", "energy_above_hull_meV_per_atom": 1, "magnetic_order": "none"}, "notes_on_the_results": {"notes": ["Charges from +1 to −1 were calculated, in a supercell of 64 atoms whose images lie 12.4 Å apart. There, at one mean-value k-point, away from Γ, VASP relaxed nine defect structures with PBEsol, and then, with r²SCAN+rVV10, the best at each charge that the defect held. A relaxation stops, often at its first step in the second functional, once it is predicted to gain under 4 meV more in the first or 8 meV in the second, and that gain is counted. One that runs out of steps may have up to 50 meV left. The size correction (after Kumagai and Oba) uses a static permittivity of 9.9 to 11.7 by axis. Of two sites it is on the one that is lowest at a charge of −1, by 0.04 eV in PBEsol. Its other charges were started only there, and on another site its levels may differ.", "VASP then ran HSE06 on three of the defect's structures and on the perfect cell, with the atoms held. Those are the states that were stable in r²SCAN or might become so, and the hybrid hasn't tested any other charge. The valence-band top is the perfect cell's highest level, moved by r²SCAN's step from its k-point to the true top, and the gap of 2.3 eV is HSE06's by our DFT code. These values leave out spin–orbit coupling, which narrows the ground state's gap by 0.06 eV.", "As the Fermi level rises through the gap, the defect's charge goes from 0 to −1. (0/−1) lies 0.36 eV above the valence-band top and 1.91 eV below the conduction-band bottom. No positive state was found to be stable in the gap (but no starting structure put a second hole into the first one's distortion).", "Counting from the valence-band top, the study from r²SCAN+rVV10's energies, in the same gap, has (0/−1) at 0.58 eV. That study's energy at a charge of 0 isn't plain r²SCAN's, whose self-interaction tends to spread a carrier. The trapped hole's energy is taken from its orbital, as calculated in the same structure without that carrier.", "At a charge of −1, it has 2 P at 2.62 Å and 1 As at 2.66 Å, where Ca had 2 P at 2.85 Å, 1 As at 2.88 Å and 3 I at 3.34 to 3.37 Å (of which 3 I are now 3.76 to 3.83 Å away), and lies 0.6 Å off the site. At a charge of 0, with one unpaired electron and 65% of the atoms' spin on one As and one P, it has 2 P at 2.53 to 2.63 Å and 1 As at 2.77 Å, where Ca had 2 P at 2.85 Å, 1 As at 2.88 Å and 3 I at 3.34 to 3.37 Å (of which 3 I are now 3.59 to 3.86 Å away), and lies 0.5 Å off the site.", "With self-interaction taken out, the study in r²SCAN traps a hole 0.58 eV from the valence-band top, at a charge of 0. Methods can differ by half an eV or more on such a carrier, even on one structure."]}, "run_times": {"this_property": ["Our DFT code, r²SCAN single point, 2 runs (16 atoms): 11 s (25 k-points) and 24 s (108 k-points) on 4 vCPUs (Intel Xeon).", "Our DFT code, r²SCAN single point with band energies (16 atoms, 25 k-points, bands at 35 k-points): 10 s on 16 vCPUs (Intel Xeon).", "Our DFT code, r²SCAN single point with band energies, 2 runs (16 atoms): 10 s (25 k-points, bands at 3 k-points) and 22 s (50 k-points, bands at 4 k-points) on 4 vCPUs (Intel Xeon).", "Our DFT code, HSE06 single point (16 atoms, 25 k-points): 54 s on 16 vCPUs (Intel Xeon).", "Our DFT code, r²SCAN DFPT Γ-point phonons, permittivity and Born charges with their ground state (16 atoms, 50 k-points, further k-points of its own for the field's response): 1.8 min on 16 vCPUs (Intel Xeon).", "pydefect, finite-size charge corrections, 16 runs: 2 to 4 s each on 4 vCPUs, summing to 38 s.", "Its runs, timed or not, include those on the perfect crystal, and the semilocal search for the defect's structures."]}}